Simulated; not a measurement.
{"formula": "Ag2HgSiS4", "space_group": "I-42m", "property": "quasiparticle band gap", "method": {"name": "G₀W₀ from r²SCAN with the DFT code's correction for the incomplete basis, without phonons or spin–orbit coupling, but for the values that name the coupling", "program": "The DFT code, with the basis correction from", "known_error": "In our tests on 29 compounds of Ag, G₀W₀ from r²SCAN with the basis correction and the self-energy's diagonal alone missed 16 measured band gaps by 0.2 eV on average (by 7% in the median) and by 0.4 at worst, and was too wide in 4 and too narrow in 12. It lay from 0.27 eV below to 0.70 eV above the 13 measured optical gaps, which excitons can lower, and differed from them by 9% in the median. Spin–orbit coupling was included in those tests."}, "notes": ["For the gap with spin–orbit coupling, each band edge is moved as the coupling moves it in r²SCAN.", "Excitons absorb light below this gap: by some tens of meV in a covalent semiconductor, by up to several tenths of an eV in an oxide, and by 1 to 4 eV where molecular ions or separate groups, such as NO₂⁻ or VO₄³⁻, hold them.", "Coordinates of k are in the reciprocal axes of the conventional cell."], "caution": "Some of these results are doubtful; see the notes after them.", "structure": {"cell": {"a": 5.567, "c": 11.573}, "sites": [["Ag", "4d", 0, 0.5, 0.25], ["Hg", "2a", 0, 0, 0], ["Si", "2b", 0, 0, 0.5], ["S", "8i", 0.2155, 0.2155, 0.3873]], "relaxed_in": "r²SCAN", "starting_structure": "a calculated one, made by putting other elements into a structure from the Materials Project or the Crystallography Open Database and relaxing it with the learned potential PET-OMat"}, "values": {"band_gap_eV": 1.73, "gap_type": "indirect", "valence_top_at": "zone-boundary point k = (0.5, 0.5, 0)", "conduction_bottom_at": "Γ", "least_direct_gap_eV": 1.91, "least_direct_gap_at": "Γ", "numerical_error_eV": 0.25, "quasiparticle_weight_at_valence_top": 0.76, "quasiparticle_weight_at_conduction_bottom": 0.79, "gap_between_the_same_states_in_r²SCAN_eV": 0.81, "gap_between_the_same_states_with_bare_exchange_eV": null, "band_gap_with_spin_orbit_eV": 1.73, "least_direct_gap_with_spin_orbit_eV": 1.88}, "ground_state": {"method": "r²SCAN", "program": "dft", "energy_above_hull_meV_per_atom": 10, "band_gap_eV": 0.81, "band_gap_with_spin_orbit_eV": 0.81, "magnetic_order": "none"}, "notes_on_the_results": {"notes": ["In r²SCAN the valence-band top is at the zone-boundary point k = (0.5, 0.5, 0.5), where G₀W₀'s band is too near its own top to tell which is higher.", "On 75 k-points, with the screening and the empty bands cut off at 100 eV, G₀W₀'s gap is an unconverged 1.45 eV between the final edge states. Extrapolating the mesh, from 32 and 75 points, changes that by +0.03 eV. The DFT code's own correction for the incomplete basis, taken from two further runs on that finer mesh, one without it and one with it and with the program's own choice of bands and screening cutoff, changes it by +0.25 eV. An edge lies between the mesh's points, where the correction is interpolated. The numerical error is about ±0.25 eV, mostly from the basis. The basis's share of that error isn't measured for this crystal, but is taken as 40% of the correction, and at least 0.25 eV.", "An edge lies at a k-point that only the coarser mesh has, so the gap with bare exchange isn't given.", "The compact d levels of Ag converge very slowly with the basis in GW, so where they form a band edge, the gap rests on the DFT code's correction for that basis, and may be off by a few tenths of an eV.", "Spin–orbit coupling changes r²SCAN's gap by under 0.02 eV.", "As is usual, this G₀W₀ takes only the self-energy's diagonal, and linearises the quasiparticle equation. The weights Z are from the runs without the basis correction.", "The DFT code gives the quasiparticle levels and their correction for the basis, and our own scripts extrapolate them in k-points and interpolate them onto a denser mesh of k-points.", "The remaining notes are on the crystal's structure and ground state.", "The crystal lies 10 meV per atom above another structure of this formula, one built by analogy with a form of Cu₂HgSiS₄, in space group Pmn2_1."]}, "run_times": {"this_property": ["G₀W₀@r²SCAN quasiparticle energies with their ground state (8 atoms, 32 k-points, 450 bands, 100 eV screening cutoff): 39 s on 4 vCPUs (Intel Xeon).", "G₀W₀@r²SCAN quasiparticle energies with their ground state (8 atoms, 75 k-points, 450 bands, 100 eV screening cutoff): 21 s on 16 vCPUs (Intel Xeon).", "r²SCAN single point with band energies, 2 runs (8 atoms, 147 k-points): 6 s (bands at 1 k-point) and 12 s (bands at 11 k-points) on 4 vCPUs.", "G₀W₀@r²SCAN quasiparticle energies without the basis correction, with their ground state (8 atoms, 75 k-points, 450 bands, 100 eV screening cutoff): 2.6 min on 4 vCPUs (Intel Xeon).", "G₀W₀@r²SCAN quasiparticle energies with the basis correction, with their ground state (8 atoms, 75 k-points, 275 bands, 100 eV screening cutoff): 1.9 min on 4 vCPUs (Intel Xeon).", "r²SCAN+SOC single point with band energies (8 atoms, 75 k-points, with a search for the band edges over many further k-points): 12 s on 16 vCPUs (Intel Xeon).", "Together these used 31 vCPU-minutes."]}}